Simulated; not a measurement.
{"formula": "InSn2I5", "space_group": "I4/mcm", "property": "Bader charges", "method": {"name": "r²SCAN+rVV10, with Bader's analysis of the density", "program": "our DFT code", "known_error": "In our tests on over 100 crystals, our DFT code's and VASP's mean charges of an element differed by 0.01 e in the median, and by about 0.3 e at most, in perchlorates, where our DFT code's match a calculation with all the electrons."}, "notes": ["A Bader charge is not an oxidation state: in a salt it's usually smaller, and in an alloy it also counts how the atoms share the space.", "Our own script averages the atoms' charges, and gives any maximum of the density on a bond between two like atoms of a non-metal or metalloid to those atoms.", "The values leave out spin–orbit coupling.", "The remaining notes are on the crystal's structure and ground state.", "The gap of a halide in r²SCAN+rVV10 is typically 25 to 35% too narrow, by our tests.", "With spin–orbit coupling a gap in r²SCAN+rVV10 is usually too narrow, so it needn't be nearer the real one than the gap without."], "structure": {"cell": {"a": 8.766, "c": 15.226}, "sites": [["In", "4a", 0, 0, 0.25], ["Sn", "8h", 0.1724, 0.6724, 0], ["I", "4c", 0, 0, 0], ["I", "16l", 0.159, 0.659, 0.3584]], "relaxed_in": "r²SCAN+rVV10", "starting_structure": "a calculated one from the Materials Project"}, "values": {"mean_charges_e": {"In": 0.69, "Sn": 0.98, "I": -0.53}, "mean_basin_volumes_Å3": {"In": 30.8, "Sn": 25.0, "I": 42.4}}, "ground_state": {"method": "r²SCAN+rVV10", "program": "our DFT code", "energy_above_hull_meV_per_atom": 12, "magnetic_order": "none"}, "run_times": {"this_property": ["Our DFT code, r²SCAN+rVV10 single point with Bader charges (16 atoms, 75 k-points): 37 s on 4 vCPUs (AMD EPYC)."]}}